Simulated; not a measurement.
{"formula": "Hf5O2N5", "space_group": "C2/m", "property": "optical response and colour of a metal", "method": {"name": "r²SCAN", "program": "our DFT code", "known_error": "In our tests on 21 metals, its reflectance near 633 nm missed the measured one by 4 percentage points in the median, but by 19 to 28 in copper, TiN and AuAl₂, and in an earlier test by 38 in VN."}, "notes": ["The spectrum is that of independent particles, without local fields or spin–orbit coupling. The free electrons' damping isn't calculated, but taken as 0.1 eV. The transitions between bands are smeared by 0.1 eV, and their lifetimes, which would smooth peaks and dips, are left out.", "A reflectance is a flat surface's at normal incidence, and the colour is that of its mirror reflection in daylight. They and ε are means over polarisations. The film is free-standing and has that mean ε, and the sunlight is AM1.5G. The sphere is far smaller than the wavelength, and a value for a range is a mean over photon energy. The dip is the lowest clear local minimum from 390 to 750 nm, and its place is only rough.", "The lowest plasmon is taken as the first energy at which ε₁ rises through zero with an ε₂ under 2, or under 5 if that zero is sharp. The strongest peak of energy loss can lie far higher."], "structure": {"cell": {"a": 10.386, "b": 3.06, "c": 9.094, "beta": 105.5}, "sites": [["Hf", "2a", 0, 0, 0], ["Hf", "4i", 0.1126, 0, 0.4234], ["Hf", "4i", 0.2965, 0, 0.1903], ["O", "4i", 0.045, 0, 0.7872], ["N", "2d", 0, 0.5, 0.5], ["N", "4i", 0.2626, 0, 0.6469], ["N", "4i", 0.3436, 0, 0.9471]], "relaxed_in": "r²SCAN", "starting_structure": "a calculated one from the Materials Project"}, "values": {"unscreened_plasma_energy_of_free_electrons_eV": 2.99, "least_unscreened_plasma_energy_over_polarisations_eV": 1.48, "polarisation_of_plasmon_and_onset": "in the direction in which the crystal conducts best", "lowest_plasmon_eV": 1.54, "interband_onset_eV": 2.34, "width_of_clear_window_above_plasmon_eV": 0.81, "reflectance_percent": {"450 nm": 22, "550 nm": 20, "633 nm": 20, "650 nm": 20}, "permittivity_at_633_nm": {"ε1": 5.4, "ε2": 3.5}, "dip_in_reflectance": {"wavelength_nm": 750, "reflectance_percent": 18}, "interband_ε2": {"0.5 eV": 1.4, "0.75 eV": 2.0, "1 eV": 2.5, "1.25 eV": 1.8, "1.5 eV": 2.9, "2 eV": 3.4, "3 eV": 2.0, "5 eV": 6.4}, "colour_CIELAB": {"L*": 52, "a*": 3, "b*": -3, "C*": 4}, "sunlight_absorbed_by_an_opaque_piece_percent": 70, "daylight_through_a_10_nm_film_percent": 74, "width_of_hyperbolic_range_eV": 0.95, "absorption_of_a_small_sphere_in_water_um2_per_um3": {"400 to 700 nm": 5.5, "700 to 1350 nm": 12}, "mean_interband_ε2_from_800_to_2500_nm": 2.1}, "ground_state": {"method": "r²SCAN", "program": "our DFT code", "energy_above_hull_meV_per_atom": 60, "magnetic_order": "none"}, "notes_on_the_results": {"notes": ["The free electrons' plasma energy is 2.99 eV (4.5 along b, 2.1 at 17° from c and 1.5 at 33° from a). The plasmon is given for light polarised in the direction in which the crystal conducts best. With the transitions between bands, the lowest plasmon lies at 1.54 eV, where that polarisation's ε₁ rises through zero and ε₂, with the free electrons' part, is 1.2.", "Up to 8 eV, the mean ε₂ of the transitions between bands has local peaks of 2.6 at 1.0 eV and 3.4 at 1.9 eV. For light polarised in the direction in which the crystal conducts best, the ε₂ of the transitions between bands first reaches 1 at 2.34 eV. It stays under 1 from the plasmon up to 2.34 eV, which is a clear window of 0.81 eV.", "At 633 nm, by axis, ε is 3.5 + 0.97i along b, 4.6 + 3.2i at 43° from c and 8.0 + 6.4i at 28° from a. Depending on the polarisation, the reflectance runs from 10 to 34%, a contrast of 24 points.", "Between 0.5 and 5 eV, a small sphere of it in water absorbs with its most prominent peak at 1.30 eV, where its cross-section for each volume is 38 μm² per μm³ and ε is −3.5 + 1.3i for the polarisation that absorbs most. The sphere's plasmon needs ε₁ near −3.5 and a small ε₂.", "From 0.49 eV to 1.44 eV the crystal is hyperbolic: ε₁ is negative for one polarisation and positive for another, and in both larger in size than ε₂. The loss matters least at 1.02 eV, where ε is −11 + 2.2i along b and 10 + 2.1i nearly perpendicular to the bc plane. Its lower end is set by the positive ε₁, and just beyond it ε is 2.6 + 2.9i at 26° from a. Its upper end is set by the negative ε₁, and just beyond it ε is −1.1 + 1.2i along b.", "The remaining notes are on the crystal's structure and ground state.", "An estimate puts this formula's other structure higher. It rests on a stored DFT result in VASP's r²SCAN, shifted by a fit to the scale of our DFT code's r²SCAN. Only the shift depends on a structure that a learned potential relaxed."]}, "run_times": {"this_property": ["Our DFT code, r²SCAN single point with independent-particle optics (12 atoms, 540 k-points, 71 empty bands): 30 min on 16 vCPUs (AMD EPYC)."]}}